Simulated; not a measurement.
{"formula": "Ca2PtCu", "space_group": "Amm2", "property": "orbital make-up of the electronic states", "method": {"name": "r²SCAN, with Löwdin's projections of the states", "program": "our DFT code", "known_error": "In our tests on 61 crystals, our DFT code and VASP agreed within 0.05 eV on a centre and 1 point on a share nine times in ten, but another choice of orbitals often changes a share by 10 to 60% of itself, and typically moves a centre by 0.1 eV, or by 0.3 for an early metal's d and 0.7 for a metal's p."}, "notes": ["Our DFT code projects the states on free atoms' orbitals, made orthogonal by Löwdin's method, and our own script averages over energy, so counts and shares are approximate.", "A shell's centre is the mean energy of the middle 80% of its filled states, over all its element's atoms, and its marks are the means around their 10% and 90% points. Its count includes its share of the bonds, so a formally empty shell has one too.", "Energies are from the Fermi level, and states are counted down to −12 eV. A shell may have gaps between its marks, so its centre is a mean and needn't be a level. Weight in a distant band can pull a mark far out, and the centre too.", "Densities of states are of both spins, and are converged to about 5%, except beside narrow peaks and in dips. Those at the Fermi level are averaged over about 0.1 eV, so beside a steep edge they take in its tail.", "The empty d shell of Ca is projected on for the shares, and not for the counts.", "The d shell of Ca is wide enough to take in part of the neighbours' states, so its weight at the Fermi level can be too high.", "These states are calculated without spin–orbit coupling, which would split Pt 5d."], "caution": "Some of these results are doubtful; see the notes after them.", "structure": {"cell": {"a": 4.259, "b": 4.101, "c": 10.579}, "sites": [["Ca", "2a", 0, 0, 0], ["Ca", "2b", 0.5, 0, 0.2837], ["Pt", "2a", 0, 0, 0.7085], ["Cu", "2b", 0.5, 0, 0.579]], "relaxed_in": "r²SCAN", "starting_structure": "a calculated one from the Alexandria database"}, "values": {"filled_shells": {"Pt 5d": {"electrons_per_atom": 9.5, "centre_eV": -3.02, "lower_mark_eV": -4.0, "upper_mark_eV": -1.9}, "Cu 3d": {"electrons_per_atom": 9.8, "centre_eV": -2.91, "lower_mark_eV": -3.8, "upper_mark_eV": -2.0}}, "states_at_the_fermi_level_per_eV_per_atom": 0.33, "mean_states_per_eV_per_atom_in_ranges_from_the_fermi_level": {"−1.5 to 0 eV": 0.38, "−0.3 to 0 eV": 0.37, "0 to 0.3 eV": 0.36, "0 to 1.5 eV": 0.59}, "shares_at_the_fermi_level_percent": {"Ca 3d": 36, "Pt 5d": 9, "Cu 3d": 3, "the rest": 52}, "states_at_the_fermi_level_per_eV_per_atom_of_its_element": {"Ca 3d": 0.24, "Pt 5d": 0.12, "Cu 3d": 0.043}}, "ground_state": {"method": "r²SCAN", "program": "our DFT code", "energy_above_hull_meV_per_atom": 19, "magnetic_order": "none"}, "notes_on_the_results": {"notes": ["Within 1.5 eV of the Fermi level the density of states, per eV and atom and averaged over about 0.1 eV, is highest (0.89) at +1.40 eV. Within 1.5 eV of the Fermi level it is lowest (0.16) at −0.80 eV.", "The rest of the states lies in shells that aren't named, such as most elements' outer s, or in no orbital, as between the atoms. At the Fermi level it is so large that the named shells are a poor description. Most metals' empty p shells aren't projected on, so their neighbours' counts and shares take in part of that weight.", "The remaining notes are on the crystal's structure and ground state.", "Another structure of this formula, one from OQMD in space group P2_1/m, lies 10 meV per atom below the crystal."]}, "run_times": {"this_property": ["Our DFT code, r²SCAN single point with density of states, 2 runs (4 atoms, 648 k-points, 4,624-point k-mesh for the density of states): 21 to 24 s each on 16 vCPUs (AMD EPYC).", "Of these, the runs added for the analysis of the shells (methods run: r²SCAN) used 6.4 vCPU-minutes.", "Of these, the runs added for the analysis of the Fermi level (methods run: r²SCAN) used 5.6 vCPU-minutes.", "A calculation may also rest on runs that weren't added for it."]}}